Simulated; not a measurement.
{"formula": "Ag3AsSe4", "space_group": "Pmn2_1", "property": "band gap under pressure", "method": {"name": "r²SCAN+rVV10, from cells of slightly less and more volume with the shape and atoms relaxed, at 0 K", "program": "dft", "known_error": "In our tests of r²SCAN on nine mostly stiff crystals without moments, the gap's dE/d ln V was on average 1.0 eV from the measured one and its dE/dP 7 meV per GPa, though a soft crystal's error per GPa can be many times that."}, "notes": ["The remaining notes are on the crystal's structure and ground state.", "r²SCAN+rVV10 puts Cu's and Ag's filled d levels too high, so such a compound's gap is typically 0.6 to 1.1 eV too narrow, and can close."], "caution": "Some of these results are doubtful; see the notes after them.", "structure": {"cell": {"a": 7.97, "b": 7.41, "c": 6.663}, "sites": [["Ag", "2a", 0, 0.1628, 0], ["Ag", "4b", 0.2002, 0.2793, 0.3707], ["As", "2a", 0, 0.7996, 0.3997], ["Se", "2a", 0, 0.0755, 0.576], ["Se", "2a", 0, 0.8135, 0.0469], ["Se", "4b", 0.2354, 0.6293, 0.4984]], "relaxed_in": "r²SCAN+rVV10", "starting_structure": "a calculated one from the Alexandria database"}, "values": {"gap_slope_with_pressure_meV_per_GPa": 21.5, "gap_slope_with_log_volume_eV": -0.93, "least_direct_gap_slope_with_log_volume_eV": -2.48, "hydrostatic_bulk_modulus_GPa": 43.1}, "ground_state": {"method": "r²SCAN+rVV10", "program": "dft", "energy_above_hull_meV_per_atom": 39, "band_gap_eV": 0.33, "magnetic_order": "none"}, "notes_on_the_results": {"notes": ["With 1% less and more volume (steps of 0.01 in ln V), and the shape and atoms relaxed, the pressure changes by +0.45 and −0.41 GPa, which is a bulk modulus of 43.1 GPa. Each 1% of volume changes a by 0.46%, b by 0.13% and c by 0.41%.", "The r²SCAN+rVV10 gap changes by +9 meV when squeezed and by −9 meV when stretched, so dE/d ln V is −0.93 eV and dE/dP is 21.5 meV per GPa.", "The least direct gap changes by +24 meV when squeezed and by −26 meV when stretched, so its dE/d ln V is −2.48 eV and its dE/dP is 57.5 meV per GPa.", "Its elastic constants didn't settle whether the structure is mechanically stable, and these results are for it with its symmetry kept.", "A slope of under 1 eV in the volume is within the method's error, so even its sign is unsure.", "The remaining notes are on the crystal's structure and ground state.", "The crystal's relaxation moved far from the starting structure.", "An estimate puts this formula's other structure higher. It rests on a stored DFT result in the DFT code's r²SCAN, shifted by a fit to the scale of the DFT code's r²SCAN+rVV10. Only the shift depends on a structure that a learned potential relaxed."]}, "run_times": {"this_property": ["r²SCAN+rVV10 relaxation in a fixed cell, 8 runs (16 atoms, 120 k-points): from 14 s (1 step) to 74 s (3 steps) on 16 vCPUs, summing to 5.6 min.", "r²SCAN+rVV10 single point with band energies, 3 runs (16 atoms, 72 k-points, bands at 32 k-points): 15 to 16 s each on 16 vCPUs (AMD EPYC), summing to 46 s.", "Together these used 1.7 vCPU-hours."]}}